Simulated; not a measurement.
{"formula": "Ca2HfTaN4", "space_group": "P2/m", "property": "Bader charges", "method": {"name": "r²SCAN, with Bader's analysis of the density", "program": "our DFT code", "known_error": "In our tests on over 100 crystals, our DFT code's and VASP's mean charges of an element differed by 0.01 e in the median, and by about 0.3 e at most, in perchlorates, where our DFT code's match a calculation with all the electrons."}, "notes": ["A Bader charge is not an oxidation state: in a salt it's usually smaller, and in an alloy it also counts how the atoms share the space.", "Our own script averages the atoms' charges, and gives any maximum of the density on a bond between two like atoms of a non-metal or metalloid to those atoms.", "Electrons between the atoms, as in an electride, count as an atom's unless the density has a maximum there.", "The values leave out spin–orbit coupling."], "values": {"mean_charges_e": {"Ca": 1.39, "Hf": 2.3, "Ta": 2.39, "N": -1.86}, "mean_basin_volumes_Å3": {"Ca": 11.4, "Hf": 10.7, "Ta": 10.8, "N": 13.9}}, "structure": {"cell": {"a": 5.576, "b": 3.217, "c": 5.854, "beta": 108.44}, "sites": [["Ca", "1a", 0, 0, 0], ["Ca", "1e", 0.5, 0.5, 0], ["Hf", "1f", 0, 0.5, 0.5], ["Ta", "1g", 0.5, 0, 0.5], ["N", "2m", 0.2456, 0, 0.7116], ["N", "2n", 0.2691, 0.5, 0.2882]], "relaxed_in": "r²SCAN", "starting_structure": "a calculated one from the Alexandria database"}, "ground_state": {"method": "r²SCAN", "program": "our DFT code", "energy_above_hull_meV_per_atom": 2, "magnetic_order": "none"}, "run_times": {"this_property": ["Our DFT code, r²SCAN single point with Bader charges (8 atoms, 896 k-points): 14 s on 16 vCPUs (AMD EPYC)."]}}